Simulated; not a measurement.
{"formula": "KGe2Cl6", "space_group": "C2/m", "property": "plasma frequency and Fermi velocity", "method": {"name": "r²SCAN+rVV10", "program": "The DFT code and BoltzTraP2 26.3.1", "known_error": "In our tests on 28 metals, its plasma frequencies missed the measured ones by 13% in the median and were mostly too high, most of all in the magnets Fe and FeSn, at 1.7 and 2.6 times the measured."}, "notes": ["BoltzTraP2 interpolated the bands from 614 irreducible k-points. The sums over the Fermi surface are at 300 K, without spin–orbit coupling. The plasma frequency is Drude's, unscreened. All electrons are taken to have one mean free path λ, which isn't calculated. Correlations that make electrons heavier are left out."], "caution": "Some of these results are doubtful; see the notes after them.", "structure": {"cell": {"a": 12.273, "b": 4.841, "c": 9.749, "beta": 117.99}, "sites": [["K", "2a", 0, 0, 0], ["Ge", "4i", 0.1888, 0, 0.6707], ["Cl", "4i", 0.0128, 0, 0.6898], ["Cl", "4i", 0.2976, 0, 0.3739], ["Cl", "4i", 0.324, 0, 0.9302]], "relaxed_in": "r²SCAN+rVV10", "starting_structure": "a calculated one from the Alexandria database"}, "values": {"plasma_frequency_eV": 3.04, "rms_fermi_velocity_1e5_m_per_s": 9.64, "resistivity_times_mean_free_path_1e-16_ohm_m2": 51.1, "lowest_plasma_frequency_eV": 0.06, "highest_plasma_frequency_eV": 5.26, "resistivity_times_mean_free_path_along_best_axis_1e-16_ohm_m2": 17.0, "resistivity_times_mean_free_path_along_worst_axis_1e-16_ohm_m2": null}, "ground_state": {"method": "r²SCAN+rVV10", "program": "dft", "energy_above_hull_meV_per_atom": 98, "magnetic_order": "none"}, "notes_on_the_results": {"notes": ["The plasma frequency is 5.26 eV along b, 0.07 at 5° from the normal to the bc plane and 0.06 at 5° from c, with a root mean square of 3.04. On their own k-mesh, these sums have 0.11 states per eV and atom at the Fermi level.", "The resistivity times λ is 17.0 × 10⁻¹⁶ Ω m² along b, 99000 at 3° from the normal to the bc plane and over 100000 at 3° from c, with a harmonic mean of 51.1. A product of over 999 isn't given as a value, since it is only rough, and the k-mesh's noise can make it far too low.", "A plasma frequency under 0.2 eV may be mostly the k-mesh's noise.", "Its free electrons move almost only along one direction. Such a metal often opens a gap by a Peierls distortion, which needs a larger cell or less symmetry than the relaxation allows.", "The remaining notes are on the crystal's structure and ground state.", "In our runs, under 1% of the halogen-rich crystals that began from a measured structure were metals without moments. So the real crystal may distort, split its valences or take moments, and have a gap, though HSE06 seldom opened one in such a metal's own structure."]}, "run_times": {"this_property": ["r²SCAN+rVV10 single point with band energies, 5 runs (9 atoms, 192 k-points): from 5 s (bands at 85 k-points) to 23 s (bands at 320 k-points) on 16 vCPUs, summing to 71 s.", "BoltzTraP2, band interpolation and Boltzmann transport, 3 runs (9 atoms, 2 bands): from 3 s (85 irreducible k-points) to 4 s (242 irreducible k-points) on 4 vCPUs (AMD EPYC), summing to 10 s.", "Together these used 20 vCPU-minutes."]}}